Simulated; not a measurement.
{"formula": "Ta11O2", "space_group": "P1", "property": "electric field gradients and quadrupole couplings", "method": {"name": "r²SCAN", "program": "dft", "known_error": "In our tests on 74 crystals, 83 quadrupole couplings of various elements lay typically 10% from the measured ones, and within 25% four times in five, though small ones can be far off."}, "notes": ["The gradients are for atoms at rest. Vzz is the tensor's principal value of largest size. A coupling is the size of eQVzz/h, for the isotope's tabulated quadrupole moment Q (Stone, IAEA, INDC(NDS)-0833, 2021). A site's number counts its element's sites in the structure's order.", "Spin–orbit coupling is left out, which can move the gradients at and beside Ta. In our tests it moved some heavy elements' by next to nothing, and Bi's in Bi₂Se₃ by over half."], "caution": "Some of these results are doubtful; see the notes after them.", "values": {"sites": {"Ta1": {"Vzz_1e21_V_per_m2": 9.26, "asymmetry": 0.83, "isotope": "181Ta", "quadrupole_coupling_size_MHz": 710, "highest_NQR_line_MHz": 141}, "Ta2": {"Vzz_1e21_V_per_m2": 14.3, "asymmetry": 0.44, "isotope": "181Ta", "quadrupole_coupling_size_MHz": 1093, "highest_NQR_line_MHz": 230}, "Ta3": {"Vzz_1e21_V_per_m2": -3.76, "asymmetry": 0.4, "isotope": "181Ta", "quadrupole_coupling_size_MHz": 288, "highest_NQR_line_MHz": 60.8}, "Ta4": {"Vzz_1e21_V_per_m2": 9.69, "asymmetry": 0.91, "isotope": "181Ta", "quadrupole_coupling_size_MHz": 743, "highest_NQR_line_MHz": 145}, "Ta5": {"Vzz_1e21_V_per_m2": 17.0, "asymmetry": 0.2, "isotope": "181Ta", "quadrupole_coupling_size_MHz": 1306, "highest_NQR_line_MHz": 279}, "Ta6": {"Vzz_1e21_V_per_m2": 33.9, "asymmetry": 0.04, "isotope": "181Ta", "quadrupole_coupling_size_MHz": 2595, "highest_NQR_line_MHz": 556}, "Ta7": {"Vzz_1e21_V_per_m2": 22.3, "asymmetry": 0.06, "isotope": "181Ta", "quadrupole_coupling_size_MHz": 1711, "highest_NQR_line_MHz": 367}, "Ta8": {"Vzz_1e21_V_per_m2": 3.51, "asymmetry": 0.98, "isotope": "181Ta", "quadrupole_coupling_size_MHz": 269, "highest_NQR_line_MHz": 51.6}, "Ta9": {"Vzz_1e21_V_per_m2": -5.34, "asymmetry": 0.65, "isotope": "181Ta", "quadrupole_coupling_size_MHz": 409, "highest_NQR_line_MHz": 83.9}, "Ta10": {"Vzz_1e21_V_per_m2": 3.02, "asymmetry": 0.65, "isotope": "181Ta", "quadrupole_coupling_size_MHz": 231, "highest_NQR_line_MHz": 47.3}, "Ta11": {"Vzz_1e21_V_per_m2": 38.5, "asymmetry": 0.12, "isotope": "181Ta", "quadrupole_coupling_size_MHz": 2953, "highest_NQR_line_MHz": 632}, "Ta12": {"Vzz_1e21_V_per_m2": -9.52, "asymmetry": 0.69, "isotope": "181Ta", "quadrupole_coupling_size_MHz": 730, "highest_NQR_line_MHz": 148}, "Ta13": {"Vzz_1e21_V_per_m2": 17.3, "asymmetry": 0.08, "isotope": "181Ta", "quadrupole_coupling_size_MHz": 1323, "highest_NQR_line_MHz": 283}, "Ta14": {"Vzz_1e21_V_per_m2": -5.55, "asymmetry": 0.66, "isotope": "181Ta", "quadrupole_coupling_size_MHz": 425, "highest_NQR_line_MHz": 87.0}, "Ta15": {"Vzz_1e21_V_per_m2": -11.4, "asymmetry": 0.25, "isotope": "181Ta", "quadrupole_coupling_size_MHz": 876, "highest_NQR_line_MHz": 186}, "Ta16": {"Vzz_1e21_V_per_m2": 13.7, "asymmetry": 0.28, "isotope": "181Ta", "quadrupole_coupling_size_MHz": 1052, "highest_NQR_line_MHz": 224}, "Ta17": {"Vzz_1e21_V_per_m2": 18.7, "asymmetry": 0.45, "isotope": "181Ta", "quadrupole_coupling_size_MHz": 1432, "highest_NQR_line_MHz": 300}, "Ta18": {"Vzz_1e21_V_per_m2": 16.4, "asymmetry": 0.47, "isotope": "181Ta", "quadrupole_coupling_size_MHz": 1253, "highest_NQR_line_MHz": 263}, "Ta19": {"Vzz_1e21_V_per_m2": 10.1, "asymmetry": 0.86, "isotope": "181Ta", "quadrupole_coupling_size_MHz": 773, "highest_NQR_line_MHz": 152}, "Ta20": {"Vzz_1e21_V_per_m2": -5.27, "asymmetry": 0.25, "isotope": "181Ta", "quadrupole_coupling_size_MHz": 404, "highest_NQR_line_MHz": 86.0}, "Ta21": {"Vzz_1e21_V_per_m2": 11.1, "asymmetry": 0.74, "isotope": "181Ta", "quadrupole_coupling_size_MHz": 851, "highest_NQR_line_MHz": 172}, "Ta22": {"Vzz_1e21_V_per_m2": 33.8, "asymmetry": 0.22, "isotope": "181Ta", "quadrupole_coupling_size_MHz": 2590, "highest_NQR_line_MHz": 552}, "O1": {"Vzz_1e21_V_per_m2": -2.11, "asymmetry": 0.52, "Vzz_axis": "towards a neighbouring Ta", "isotope": "17O", "quadrupole_coupling_size_MHz": 1.31, "highest_NQR_line_MHz": 0.375}, "O2": {"Vzz_1e21_V_per_m2": -2.85, "asymmetry": 0.28, "Vzz_axis": "towards a neighbouring Ta", "isotope": "17O", "quadrupole_coupling_size_MHz": 1.76, "highest_NQR_line_MHz": 0.521}, "O3": {"Vzz_1e21_V_per_m2": -2.2, "asymmetry": 0.76, "Vzz_axis": "towards a neighbouring Ta", "isotope": "17O", "quadrupole_coupling_size_MHz": 1.36, "highest_NQR_line_MHz": 0.374}, "O4": {"Vzz_1e21_V_per_m2": -0.99, "asymmetry": 0.79, "Vzz_axis": "towards a neighbouring Ta", "isotope": "17O", "quadrupole_coupling_size_MHz": 0.612, "highest_NQR_line_MHz": 0.168}}}, "structure": {"cell": {"a": 7.454, "b": 7.456, "c": 8.122, "alpha": 103.32, "beta": 96.37, "gamma": 104.42}, "sites": [["Ta", "1a", 0, 0, 0], ["Ta", "1a", 0.0102, 0.6906, 0.4306], ["Ta", "1a", 0.0634, 0.3783, 0.9027], ["Ta", "1a", 0.1325, 0.0422, 0.3565], ["Ta", "1a", 0.1794, 0.7255, 0.8094], ["Ta", "1a", 0.2206, 0.4056, 0.2717], ["Ta", "1a", 0.2714, 0.0871, 0.7253], ["Ta", "1a", 0.3056, 0.7669, 0.1774], ["Ta", "1a", 0.382, 0.4449, 0.6489], ["Ta", "1a", 0.4277, 0.1137, 0.0898], ["Ta", "1a", 0.4437, 0.8193, 0.5393], ["Ta", "1a", 0.4899, 0.4946, 0.9978], ["Ta", "1a", 0.5231, 0.2009, 0.4351], ["Ta", "1a", 0.5913, 0.855, 0.9011], ["Ta", "1a", 0.6058, 0.5629, 0.3479], ["Ta", "1a", 0.6734, 0.2181, 0.8084], ["Ta", "1a", 0.7222, 0.9117, 0.2676], ["Ta", "1a", 0.772, 0.5832, 0.7219], ["Ta", "1a", 0.8136, 0.2788, 0.1783], ["Ta", "1a", 0.8761, 0.9366, 0.6488], ["Ta", "1a", 0.8936, 0.6396, 0.0814], ["Ta", "1a", 0.9781, 0.2948, 0.5575], ["O", "1a", 0.191, 0.5616, 0.537], ["O", "1a", 0.2452, 0.248, 0.0006], ["O", "1a", 0.7016, 0.0712, 0.5404], ["O", "1a", 0.7966, 0.4261, 0.4479]], "relaxed_in": "r²SCAN", "starting_structure": "a calculated one from the Alexandria database"}, "ground_state": {"method": "r²SCAN", "program": "dft", "energy_above_hull_meV_per_atom": 67, "magnetic_order": "none"}, "notes_on_the_results": {"notes": ["By Löwdin's projections, O1's p orbital along the axis of Vzz holds 1.65 electrons, and the two across it 1.62 each on average; O2's p orbital along the axis of Vzz holds 1.65 electrons, and the two across it 1.61 each on average; O3's p orbital along the axis of Vzz holds 1.65 electrons, and the two across it 1.62 each on average. These counts move charge from anions to cations, so they compare only between sites with like neighbours, and to about 0.03 electron. In our tests an imbalance of under 0.2 electron followed the gradient poorly.", "At Ta1, Ta2, Ta3, Ta4, Ta5, Ta6, Ta7, Ta8, Ta9, Ta10, Ta11, Ta12, Ta13, Ta14, Ta15, Ta16, Ta17, Ta18, Ta19, Ta20, Ta21 and Ta22, a coarser mesh of k-points may change the gradient by up to a quarter, or by 0.04 × 10²¹ V/m² where it is small.", "Where the asymmetry is near 1, Vzz's sign and axis say little."]}, "run_times": {"this_property": ["r²SCAN single point with electric field gradients, 2 runs (26 atoms): 55 s (144 k-points) and 1.9 min (280 k-points) on 16 vCPUs (AMD EPYC).", "r²SCAN single point (26 atoms, 240 k-points): 2.6 min on 16 vCPUs (AMD EPYC).", "Together these used 87 vCPU-minutes."]}}